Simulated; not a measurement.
{"formula": "AgCu2SbS4", "space_group": "I-42m", "property": "point defect", "of": {"defect": "W on Sb's site"}, "method": {"name": "r²SCAN supercell at one k-point, searched from several starting structures in PBEsol, corrected for its size, and set against HSE06's band edges", "program": "VASP 6.6.1, with our DFT code for the band edges and the permittivity, and pydefect 0.10.1 for the correction", "known_error": "Twenty donors' levels were 0.15 eV from measured ones on average, but the seven deeper than 0.1 eV were 0.4 off and the worst 1.4; formation energies were 0.5 eV off for Schottky and Frenkel pairs, nearly all in halides, and a like calculation of neutral oxygen vacancies was 0.8 eV off; those tests had no host whose gap r²SCAN closes."}, "notes": ["Charges from +1 to −1 were calculated, in a supercell of 48 atoms whose images lie 10.3 Å apart. There, at one mean-value k-point, away from Γ, VASP relaxed ten defect structures with PBEsol, and then, with r²SCAN, the best at each charge that the defect held. A relaxation stops, often at its first step in the second functional, once it is predicted to gain under 4 meV more in the first or 8 meV in the second, and that gain is counted. One that runs out of steps may have up to 50 meV left. The size correction (after Kumagai and Oba) uses a static permittivity of 14.9 to 19.5 by axis, from our DFT code's perturbation theory with r²SCAN. That functional gives this crystal next to no gap, so the permittivity is a rough one, from a coarse k-mesh that avoids the points of high symmetry.", "Where W has a partly filled d or f shell, its levels are less sure, since r²SCAN misplaces such a shell.", "The values leave out spin–orbit coupling.", "The remaining notes are on the crystal's structure and ground state.", "r²SCAN puts Cu's and Ag's filled d levels too high, so such a compound's gap is typically 0.6 to 1.1 eV too narrow, and can close."], "caution": "Some of these results are doubtful; see the notes after them.", "values": {"host_band_gap_eV": 0.71, "stable_charges": [1, 0], "transition_levels": [{"charges": "+1/0", "above_valence_band_eV": 0.7, "below_conduction_band_eV": 0.01, "kind": "shallow donor"}], "formation_energy_with_fermi_level_at_valence_band_top_eV": {"+1": 0.4, "0": 1.11}, "formation_energy_with_fermi_level_in_mid_gap_eV": 0.76, "growth_for_these_energies": {"favours_the_defect": "most", "chemical_potentials_from_elements_at_0_K_eV": {"W": -2.7, "Sb": -0.84}, "in_equilibrium_with": ["the phases into which the crystal would decompose, in its place", "solid AgS₂ (structure by analogy)", "solid Ag₃SbS₃ from the Materials Project", "solid Cu₉Sb₄S₁₂ (structure by analogy)", "solid CuS from our own calculations", "solid WS₂ from the Materials Project"]}}, "structure": {"cell": {"a": 5.579, "c": 10.71}, "sites": [["Ag", "2a", 0, 0, 0], ["Cu", "4d", 0, 0.5, 0.25], ["Sb", "2b", 0, 0, 0.5], ["S", "8i", 0.2402, 0.2402, 0.3603]], "relaxed_in": "r²SCAN", "starting_structure": "a calculated one from the Alexandria database"}, "ground_state": {"method": "r²SCAN", "program": "our DFT code", "energy_above_hull_meV_per_atom": 18, "magnetic_order": "none"}, "notes_on_the_results": {"notes": ["Aligned by the mean electrostatic potential, HSE06's valence-band top lies 0.56 eV below r²SCAN's, and its conduction-band bottom 0.14 eV above r²SCAN's, whose gap is 0.00 eV with the supercell's settings. Since its bands meet or nearly do, r²SCAN's edges needn't be the same states as HSE06's, so whatever rests on them is rough. Unless it is said below, a deep level stays put while those edges move, so its depth changes by that edge's shift.", "The level (+1/0) is shallow: no deeper state of its electron was found by a search that began in PBEsol, and a hydrogen-like model with a calculated band mass of 0.098 free-electron masses binds it by under 0.01 eV.", "At a charge of +1, it has 4 S at 2.23 Å, where Sb had 4 S at 2.41 Å.", "These energies put the crystal 18 meV per atom above its competing phases of other formulas, which is within the functional's error, so it is taken as level with them, which narrows the chemical potentials' range or fixes them.", "With the Fermi level at the valence-band top, the formation energy is 1.97 eV at a charge of −1. By these runs that charge is never stable, and in a larger cell the defect may not keep it.", "With so narrow a gap in r²SCAN the bands are far from parabolic, so the band mass is rough, and so is a shallow level's depth. Only the nearest neighbours are listed, so longer bonds may be left out."]}, "run_times": {"this_property": ["Our DFT code, r²SCAN single point (8 atoms, 75 k-points): 9 s on 4 vCPUs (AMD EPYC).", "Our DFT code, HSE06 single point with band energies, 2 runs (8 atoms, 5×5×5 k-mesh): 37 s (bands at 2 k-points) and 1.8 min (bands at 3 k-points) on 16 vCPUs (AMD EPYC).", "Our DFT code, HSE06 single point (8 atoms, 5×5×5 k-mesh): 39 s on 16 vCPUs (AMD EPYC).", "Our DFT code, r²SCAN single point with band energies (8 atoms, 147 k-points, bands at 4 k-points): 6 s on 4 vCPUs (AMD EPYC 9R45).", "Our DFT code, r²SCAN DFPT permittivity and Born charges with their ground state (8 atoms, 75 k-points): 9.4 min on 4 vCPUs (Intel Xeon 6975P-C).", "Our DFT code, r²SCAN DFPT Γ-point phonons with their ground state (8 atoms, 75 k-points): 47 min on 4 vCPUs (Intel Xeon Platinum 8259CL).", "pydefect, finite-size charge corrections, 10 runs: 2 to 3 s each on 4 vCPUs (AMD EPYC), summing to 22 s.", "Its runs, timed or not, include those on the perfect crystal, and any on an element, but not those behind its hull of competing phases."]}}